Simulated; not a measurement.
{"formula": "ZrAg4", "space_group": "I4/m", "property": "plasma frequency and Fermi velocity", "method": {"name": "r²SCAN", "program": "The DFT code and BoltzTraP2 26.3.1", "known_error": "In our tests on 28 metals, its plasma frequencies missed the measured ones by 13% in the median and were mostly too high, most of all in the magnets Fe and FeSn, at 1.7 and 2.6 times the measured."}, "notes": ["BoltzTraP2 interpolated the bands from 352 irreducible k-points. The sums over the Fermi surface are at 300 K, without spin–orbit coupling. The plasma frequency is Drude's, unscreened. All electrons are taken to have one mean free path λ, which isn't calculated. Correlations that make electrons heavier are left out."], "caution": "The crystal's structure or ground state is in some doubt; see the notes after the results.", "structure": {"cell": {"a": 6.614, "c": 4.106}, "sites": [["Zr", "2a", 0, 0, 0], ["Ag", "8h", 0.2, 0.3987, 0]], "relaxed_in": "r²SCAN", "starting_structure": "a calculated one from the Alexandria database"}, "values": {"plasma_frequency_eV": 3.32, "rms_fermi_velocity_1e5_m_per_s": 4.46, "resistivity_times_mean_free_path_1e-16_ohm_m2": 23.1, "lowest_plasma_frequency_eV": 2.8, "highest_plasma_frequency_eV": 4.17, "resistivity_times_mean_free_path_along_best_axis_1e-16_ohm_m2": 14.8, "resistivity_times_mean_free_path_along_worst_axis_1e-16_ohm_m2": 31.9}, "ground_state": {"method": "r²SCAN", "program": "dft", "energy_above_hull_meV_per_atom": 28, "magnetic_order": "none"}, "notes_on_the_results": {"notes": ["The plasma frequency is 2.80 eV in the ab plane and 4.17 along c, with a root mean square of 3.32. On their own k-mesh, these sums have 0.38 states per eV and atom at the Fermi level.", "The resistivity times λ is 31.9 × 10⁻¹⁶ Ω m² in the ab plane and 14.8 along c, with a harmonic mean of 23.1.", "The remaining notes are on the crystal's structure and ground state.", "Another structure of this formula, one built by analogy with a form of ZrAu₄, in space group Pnma, lies 14 meV per atom below the crystal."]}, "run_times": {"this_property": ["r²SCAN single point with band energies, 3 runs (5 atoms, 500 k-points): from 10 s (bands at 125 k-points) to 16 s (bands at 320 k-points) on 4 vCPUs (AMD EPYC), summing to 40 s.", "BoltzTraP2, band interpolation and Boltzmann transport, 2 runs (5 atoms): 5 s (3 bands, 125 irreducible k-points) and 7 s (4 bands, 352 irreducible k-points) on 4 vCPUs (AMD EPYC).", "Together these used 3.5 vCPU-minutes."]}}